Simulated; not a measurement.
{"formula": "BiGa2AlO6", "space_group": "C2/c", "property": "relaxed structure and formation energy", "method": {"name": "r²SCAN", "program": "dft", "known_error": "On oxides and halides in our tests, it missed measured formation enthalpies by 0.07 eV per atom and volumes by 1% on average. Its competing phases and elements may have used any of our builds. Put on one zero, their energies agreed within 0.13 meV per atom in nine of ten, but about one magnetic run in fifty ended in another state."}, "notes": ["A learned potential took the relaxation's first steps, and DFT finished it. No distortion of lower symmetry was looked for, except any that an order of spins or orbitals brings, so the crystal may be unstable against one.", "The values with spin–orbit coupling rest on a further run, with no atom moved. All the others leave it out. In our tests on four compounds of Pb, formation energies lay 0.12 eV per atom below measured enthalpies on average without the coupling, and 0.03 below with it.", "The hull is built from a list of measured and predicted phases of these elements, in the same method. Most of those were relaxed by a learned potential and then loosely by DFT, which in a few left the potential's cell as it was.", "Without spin–orbit coupling, which lowers free atoms of Tl, Pb, Bi and Po, the cohesive energy is too high.", "A label such as O1 counts that element's sites, in the structure's order.", "Our list of phases has no other structure of this formula, so none was compared.", "With spin–orbit coupling a gap in r²SCAN is usually too narrow, so it needn't be nearer the real one than the gap without."], "values": {"formation_energy_eV_per_atom": -2.096, "energy_above_hull_meV_per_atom": 117, "cohesive_energy_eV_per_atom": 4.96, "band_gap_eV": 3.47, "gap_is_direct": true, "least_direct_gap_eV": 3.47, "density_g_per_cm3": 5.79, "volume_Å3_per_atom": 13.51, "magnetic_order": "none", "formation_energy_with_spin_orbit_eV_per_atom": -2.045, "band_gap_with_spin_orbit_eV": 3.13, "least_direct_gap_with_spin_orbit_eV": 3.13, "dimensions_of_bonding": 3, "is_polar": false, "nearest_neighbours_Å": {"Al–O": 1.74, "Ga–O": 1.81, "Bi–O": 2.29}, "neighbours": {"Bi": "8 O (4 at 2.29 to 2.34, 2 at 2.64 and 2 at 3.02 Å) [2 more O at 3.57 Å]", "Ga": "4 O at 1.81 to 1.91 Å [GaO₄, with angles of 90 to 133°]", "Al": "4 O (2 at 1.74 and 2 at 1.75 Å) [AlO₄ tetrahedron, angles 102 to 122°]", "O1": "1 Al at 1.74 Å, 1 Ga at 1.82 Å (Al–O–Ga 151°) and 1 Bi at 2.29 Å", "O2": "1 Al at 1.75 Å, 1 Ga at 1.81 Å (Al–O–Ga 133°) and 2 Bi at 2.64 and 3.02 Å", "O3": "2 Ga at 1.86 and 1.91 Å (122° apart) and 1 Bi at 2.34 Å"}, "shortest_distances_of_other_pairs_Å": {"Bi–Al": 3.16, "Bi–Ga": 3.22, "Ga–Al": 3.26, "Ga–Ga": 3.3}, "lowest_mixture_of_other_formulas": [{"formula": "Bi2Ga2Al2O9", "space_group": "Pbam", "share_of_atoms": 0.75, "formation_energy_eV_per_atom": -2.255, "structure_is_from": "the Materials Project"}, {"formula": "Ga2O3", "space_group": "C2/m", "share_of_atoms": 0.25, "formation_energy_eV_per_atom": -2.087, "structure_is_from": "the Materials Project"}], "energy_above_that_mixture_meV_per_atom": 117}, "structure": {"cell": {"a": 11.132, "b": 8.834, "c": 6.272, "beta": 118.82}, "sites": [["Bi", "4e", 0, 0.2172, 0.25], ["Ga", "8f", 0.2034, 0.4414, 0.1716], ["Al", "4e", 0, 0.8258, 0.25], ["O", "8f", 0.0979, 0.2777, 0.0137], ["O", "8f", 0.112, 0.0778, 0.6749], ["O", "8f", 0.1553, 0.417, 0.4237]], "relaxed_in": "r²SCAN", "before_relaxation": {"source": "a calculated one from the Alexandria database", "space_group": "C2/c", "cell": {"a": 11.371, "b": 8.996, "c": 6.316, "beta": 119.26}, "sites": [["Bi", "4e", 0, 0.2238, 0.25], ["Ga", "8f", 0.2061, 0.4381, 0.1708], ["Al", "4e", 0, 0.826, 0.25], ["O", "8f", 0.0993, 0.276, 0.0157], ["O", "8f", 0.1105, 0.0826, 0.6697], ["O", "8f", 0.157, 0.4201, 0.4224]]}}, "notes_on_the_results": {"notes": ["Through its 8 O, Bi shares edges with 2 Bi, 2 Ga and 3 Al, and corners with 6 Ga. Through its 4 O, Ga shares an edge with 1 Bi, and corners with 3 Bi, 2 Ga (Ga–O–Ga 122°) and 2 Al. Through its 4 O, Al shares edges with 3 Bi, and corners with 4 Ga.", "The formation energy is relative to rhombohedral Bi, α-Ga, fcc Al and O₂ molecules.", "No moments survive from a start with parallel spins.", "The band gap is direct, at the zone-boundary point k = (1, 0, 0). Here k is in the reciprocal axes of the conventional cell.", "Without spin–orbit coupling, a wide gap in r²SCAN of an oxide of Bi is typically within about 10% of the measured edge of absorption."]}, "run_times": {"relaxation_and_ground_state": ["The learned potential PET-MAD, first guess at the structure, which DFT may not use (20 atoms): 21 s on 4 vCPUs (AMD EPYC).", "r²SCAN single point, 2 runs (20 atoms): 8 s (24 k-points) and 17 s (36 k-points, spin-polarised) on 4 vCPUs (AMD EPYC).", "r²SCAN single point (20 atoms, 144 k-points): 11 s on 16 vCPUs (AMD EPYC).", "r²SCAN relaxation (20 atoms, 36 k-points, 7 steps): 10 s on 16 vCPUs (AMD EPYC).", "r²SCAN single point with band energies (20 atoms, 36 k-points, bands at 87 k-points): 13 s on 16 vCPUs (AMD EPYC).", "r²SCAN single point with band energies, 2 runs (20 atoms, 36 k-points): 13 s (bands at 15 k-points) and 16 s (bands at 17 k-points) on 4 vCPUs (AMD EPYC).", "r²SCAN+SOC single point with band energies, 2 runs (20 atoms, 24 k-points): 13 s (bands at 11 k-points) and 23 s (with a search for the band edges over many further k-points) on 16 vCPUs (AMD EPYC).", "Together these used 24 vCPU-minutes."]}}